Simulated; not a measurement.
{"formula": "Y2Cu2O5", "space_group": "C2/m", "property": "magnetic ground state among collinear orders", "method": {"name": "r²SCAN+U (U = 3 eV on Cu)", "program": "dft", "known_error": "It can choose the wrong order, or give one to a crystal that really has none, and on three antiferromagnets of divalent Cu in our tests, r²SCAN with a U made the strongest coupling 1.3 to 1.9 times the measured one. Its competing phases and elements may have used any of our builds. Put on one zero, their energies agreed within 0.13 meV per atom in nine of ten, but about one magnetic run in fifty ended in another state."}, "notes": ["The moments are spins alone, and a site's is that within a sphere whose radius is about 0.4 of its atom's shortest bond.", "A label such as O2 counts that element's sites, in the structure's order.", "In our tests on ten oxides and oxychlorides of divalent Cu, the gap in r²SCAN with a U missed measured ones by 0.4 eV on average, and was from 1.0 too narrow to 0.4 too wide."], "caution": "Some of these results are doubtful; see the notes after them.", "values": {"magnetic_order": "antiferromagnetic", "kind_of_order_is_decided_in_this_method": true, "net_moment_μB_per_formula_unit": 0.0, "site_moments_μB": {"Cu": [0.57, -0.57], "O2": [0.07, -0.07]}, "list_of_orders": [{"order": "the ground state's order (spins opposed in all of the Cu–Cu pairs at 3.08 Å, all at 3.81 Å, half at 3.87 Å and all at 3.91 Å)", "energy_meV_per_magnetic_atom": -154}, {"order": "spins opposed in none of the Cu–Cu pairs at 3.08 Å, all at 3.81 Å, half at 3.87 Å and all at 3.91 Å", "energy_meV_per_magnetic_atom": -151}, {"order": "spins opposed in all of the Cu–Cu pairs at 3.08 Å, none at 3.81 Å, half at 3.87 Å and all at 3.91 Å", "energy_meV_per_magnetic_atom": -114}, {"order": "spins opposed in none of the Cu–Cu pairs at 3.08 Å, none at 3.81 Å, half at 3.87 Å and all at 3.91 Å", "energy_meV_per_magnetic_atom": -112}, {"order": "parallel spins (0.4 μB on Cu)", "energy_meV_per_magnetic_atom": 0}]}, "structure": {"cell": {"a": 12.291, "b": 3.897, "c": 4.915, "beta": 111.65}, "sites": [["Y", "4i", 0.382, 0, 0.0991], ["Cu", "4i", 0.1053, 0, 0.3983], ["O", "2a", 0, 0, 0], ["O", "4i", 0.1903, 0, 0.8052], ["O", "4i", 0.4092, 0, 0.6243]], "relaxed_in": "r²SCAN+U (U = 3 eV on Cu)", "starting_structure": "a calculated one from the Alexandria database"}, "ground_state": {"method": "r²SCAN+U", "program": "dft", "energy_above_hull_meV_per_atom": 69}, "notes_on_the_results": {"notes": ["By their coarse meshes of k-points, the list's energies can be several meV off.", "Another structure of this formula, a measured one (COD 1539599) in space group Pna2_1, lies 49 meV per atom below the crystal.", "Spins are opposed in all of the Cu–Cu pairs at 3.10 Å and in all at 3.81 Å. The pairs that O bridges at over 140° are Cu–O–Cu at 3.81 Å (180°) and 3.90 Å (170°), all opposed.", "This is the lowest state found from 14 collinear starts. The list's distances and energies, per Cu, are from rougher runs with fewer k-points, on the structure relaxed from parallel spins. With the two compared states relaxed and with the full k-points, this state lies 156 meV per Cu below parallel spins. The list leaves out further states, from −42 up. In the list, the state at 0 is a metal.", "The electrons with a U may settle in several states, and this is the lowest that a search found in this cell."]}}